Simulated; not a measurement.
{"series": "Exchange of hydroxide, oxide or water for HF, to give Ge(IV) with 4 × fluoride, at a net charge of q", "what_changes": "the net charge q, by protons", "about": "These values are gathered from the members' own records, and the series may have further members that aren't given here. A pair of members is compared in the methods that have both. The methods disagree on it if two put it in opposite orders, each by more than any stated margin, and it's otherwise too close to tell if one is within that margin. Signs are counted likewise. A percentage is null where the mean size is within the margin. Agreement between methods doesn't show that they're right.", "quantities": [{"quantity": "log₁₀ K of exchange, with 12 outer waters", "methods_and_checks": ["Single points in def2-TZVPD and SMD water, with any CCSD(T) in a local approximation (DLPNO) and near its basis limit, on B3LYP-D4's structures and vibrations of the lowest forms that a learned potential proposed, at 25 °C. Any CCSD(T) has ωB97M-V's outer waters. All methods share their arrangements, which scatter by about 6 kJ/mol a solute, so small differences between members may be chance. We found too few measured constants of this sort to check it. As a rough guide, this is the check of our binding constants. Against 553 binding constants that were measured, or follow from measured constants, ωB97M-V's values with 12 outer waters were 2.5 powers of ten off on average (50% of their mean size), with a mean error of +1.8."], "members": [{"member": "q = 0", "note": "[GeF₃(OH)(H₂O)₂] + HF ⇌ [GeF₄(H₂O)₂] + H₂O.", "ωB97M-V": 6.1, "PBE0-D3(BJ)": 3.7, "r²SCAN-D4": 5.0, "CCSD(T)": 5.5}, {"member": "q = −1", "note": "[GeF₃(OH)₂]⁻ + HF ⇌ [GeF₄(OH)(H₂O)]⁻.", "ωB97M-V": 5.6, "PBE0-D3(BJ)": 3.2, "r²SCAN-D4": 5.1, "CCSD(T)": 2.9}, {"member": "q = −2", "note": "[GeF₃(OH)₃]²⁻ + HF ⇌ [GeF₄(OH)₂]²⁻ + H₂O.", "ωB97M-V": 5.9, "PBE0-D3(BJ)": 5.3, "r²SCAN-D4": 4.3, "CCSD(T)": 5.5}], "agreement": {"margin": 0.5, "all methods": {"on_each_member's_sign": {"agree": 3, "disagree": 0}, "on_each_pair's_order": {"agree": 0, "disagree": 2, "too_close_to_tell": 1}}, "PBE0-D3(BJ) against ωB97M-V": {"on_each_member's_sign": {"agree": 3, "disagree": 0}, "on_each_pair's_order": {"agree": 0, "disagree": 0, "too_close_to_tell": 3}, "mean_difference": -1.8, "mean_absolute_difference_as_percent_of_the_mean_size": 30.7, "mean_absolute_difference_in_changes_between_members_as_percent_of_their_mean_size": null}, "r²SCAN-D4 against ωB97M-V": {"on_each_member's_sign": {"agree": 3, "disagree": 0}, "on_each_pair's_order": {"agree": 0, "disagree": 0, "too_close_to_tell": 3}, "mean_difference": -1.07, "mean_absolute_difference_as_percent_of_the_mean_size": 18.2, "mean_absolute_difference_in_changes_between_members_as_percent_of_their_mean_size": null}, "CCSD(T) against ωB97M-V": {"on_each_member's_sign": {"agree": 3, "disagree": 0}, "on_each_pair's_order": {"agree": 0, "disagree": 0, "too_close_to_tell": 3}, "mean_difference": -1.23, "mean_absolute_difference_as_percent_of_the_mean_size": 21.0, "mean_absolute_difference_in_changes_between_members_as_percent_of_their_mean_size": null}}}, {"quantity": "log₁₀ K of exchange, with no outer waters", "methods_and_checks": ["Single points in def2-TZVPD and SMD water, with any CCSD(T) in a local approximation (DLPNO) and near its basis limit, on B3LYP-D4's structures and vibrations of the lowest forms that a learned potential proposed, at 25 °C. Each species' form was chosen by ωB97M-V, allowing for outer waters, and so needn't be its lowest without them, or in another method. We found too few measured constants of this sort to check it. As a rough guide, this is the check of our binding constants. Against 553 binding constants that were measured, or follow from measured constants, ωB97M-V's values with no outer waters were 9.3 powers of ten off on average (185% of their mean size), with a mean error of +9.3."], "members": [{"member": "q = 0", "note": "[GeF₃(OH)(H₂O)₂] + HF ⇌ [GeF₄(H₂O)₂] + H₂O.", "ωB97M-V": 6.3, "PBE0-D3(BJ)": 6.2, "r²SCAN-D4": 6.9, "LC-ωPBE-D3(BJ)": 6.5, "CCSD(T)": 5.7}, {"member": "q = −1", "note": "[GeF₃(OH)₂]⁻ + HF ⇌ [GeF₄(OH)(H₂O)]⁻.", "ωB97M-V": 3.9, "PBE0-D3(BJ)": 2.7, "r²SCAN-D4": 4.8, "LC-ωPBE-D3(BJ)": 2.9, "CCSD(T)": 1.2}, {"member": "q = −2", "note": "[GeF₃(OH)₃]²⁻ + HF ⇌ [GeF₄(OH)₂]²⁻ + H₂O.", "ωB97M-V": 9.7, "PBE0-D3(BJ)": 9.7, "r²SCAN-D4": 10.1, "LC-ωPBE-D3(BJ)": 10.0, "CCSD(T)": 9.3}], "agreement": {"margin": 0.5, "all methods": {"on_each_member's_sign": {"agree": 3, "disagree": 0}, "on_each_pair's_order": {"agree": 3, "disagree": 0}}, "PBE0-D3(BJ) against ωB97M-V": {"on_each_member's_sign": {"agree": 3, "disagree": 0}, "on_each_pair's_order": {"agree": 3, "disagree": 0}, "mean_difference": -0.433, "mean_absolute_difference_as_percent_of_the_mean_size": 6.5, "mean_absolute_difference_in_changes_between_members_as_percent_of_their_mean_size": 20.7}, "r²SCAN-D4 against ωB97M-V": {"on_each_member's_sign": {"agree": 3, "disagree": 0}, "on_each_pair's_order": {"agree": 3, "disagree": 0}, "mean_difference": 0.633, "mean_absolute_difference_as_percent_of_the_mean_size": 9.5, "mean_absolute_difference_in_changes_between_members_as_percent_of_their_mean_size": 8.6}, "LC-ωPBE-D3(BJ) against ωB97M-V": {"on_each_member's_sign": {"agree": 3, "disagree": 0}, "on_each_pair's_order": {"agree": 3, "disagree": 0}, "mean_difference": -0.167, "mean_absolute_difference_as_percent_of_the_mean_size": 7.5, "mean_absolute_difference_in_changes_between_members_as_percent_of_their_mean_size": 22.4}, "CCSD(T) against ωB97M-V": {"on_each_member's_sign": {"agree": 3, "disagree": 0}, "on_each_pair's_order": {"agree": 3, "disagree": 0}, "mean_difference": -1.23, "mean_absolute_difference_as_percent_of_the_mean_size": 18.6, "mean_absolute_difference_in_changes_between_members_as_percent_of_their_mean_size": 39.7}}}, {"quantity": "the product's shortest bond from the centre to that ligand, in Å", "methods_and_checks": ["B3LYP-D4 in C-PCM water, with no outer waters. Each species' form was chosen by ωB97M-V, allowing for outer waters, and so needn't be its lowest without them, or in another method."], "members": [{"member": "q = 0", "note": "In [GeF₄(H₂O)₂].", "B3LYP-D4": 1.784}, {"member": "q = −1", "note": "In [GeF₄(OH)(H₂O)]⁻.", "B3LYP-D4": 1.812}, {"member": "q = −2", "note": "In [GeF₄(OH)₂]²⁻.", "B3LYP-D4": 1.854}]}]}